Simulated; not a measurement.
{"formula": "LaNiAl4", "space_group": "Pmma", "property": "optical response and colour of a metal", "method": {"name": "r²SCAN", "program": "dft", "known_error": "In our tests on 21 metals, its reflectance near 633 nm missed the measured one by 4 percentage points in the median, but by 19 to 28 in copper, TiN and AuAl₂, and in an earlier test by 38 in VN."}, "notes": ["The spectrum is that of independent particles, without local fields or spin–orbit coupling. The free electrons' damping isn't calculated, but taken as 0.1 eV. The transitions between bands are smeared by 0.1 eV, and their lifetimes, which would smooth peaks and dips, are left out.", "A reflectance is a flat surface's at normal incidence, and the colour is that of its mirror reflection in daylight. They and ε are means over polarisations. The film is free-standing and has that mean ε, and the sunlight is AM1.5G. The sphere is far smaller than the wavelength, and a value for a range is a mean over photon energy.", "r²SCAN misplaces the f levels of La, so the transitions from or to them are unreliable.", "The lowest plasmon is taken as the first energy at which ε₁ rises through zero with an ε₂ under 2, or under 5 if that zero is sharp. The strongest peak of energy loss can lie far higher. Over 8 eV ε₁ often grazes zero, so the plasmon can be many eV wide, and another zero could have counted. Its energy hasn't been tested against measurement."], "caution": "The crystal's structure or ground state is in some doubt; see the notes after the results.", "structure": {"cell": {"a": 7.722, "b": 4.01, "c": 7.107}, "sites": [["La", "2e", 0.25, 0, 0.3846], ["Ni", "2e", 0.25, 0, 0.8235], ["Al", "2a", 0, 0, 0], ["Al", "2f", 0.25, 0.5, 0.0465], ["Al", "4j", 0.0735, 0.5, 0.7104]], "relaxed_in": "r²SCAN", "starting_structure": "a calculated one from the Alexandria database"}, "values": {"unscreened_plasma_energy_of_free_electrons_eV": 3.18, "least_unscreened_plasma_energy_over_polarisations_eV": 2.83, "polarisation_of_plasmon_and_onset": "along a", "lowest_plasmon_eV": 14.0, "interband_onset_eV": null, "reflectance_percent": {"450 nm": 59, "550 nm": 62, "633 nm": 60, "650 nm": 60}, "permittivity_at_633_nm": {"ε1": 1.1, "ε2": 31}, "interband_ε2": {"0.5 eV": 61, "0.75 eV": 36, "1 eV": 33, "1.25 eV": 32, "1.5 eV": 35, "2 eV": 30, "3 eV": 17, "5 eV": 8.1}, "colour_CIELAB": {"L*": 82, "a*": -2, "b*": 2, "C*": 3}, "sunlight_absorbed_by_an_opaque_piece_percent": 40, "daylight_through_a_10_nm_film_percent": 15, "width_of_hyperbolic_range_eV": 0.0, "absorption_of_a_small_sphere_in_water_um2_per_um3": {"400 to 700 nm": 12, "700 to 1350 nm": 3.9}, "mean_interband_ε2_from_800_to_2500_nm": 37}, "ground_state": {"method": "r²SCAN", "program": "dft", "energy_above_hull_meV_per_atom": 79, "magnetic_order": "none"}, "notes_on_the_results": {"notes": ["The free electrons' plasma energy is 3.18 eV (3.4 along a, 3.2 along b and 2.8 along c). The plasmon is given for light polarised along a, where the crystal conducts best. That polarisation's ε₁ first rises through zero at 0.85 eV, but with an ε₂ of 36 that is too damped to count as a plasmon. The lowest zero that is sharp, or has little loss, is the plasmon at 14.00 eV.", "For light polarised along a, the ε₂ of the transitions between bands is already over 1 at 0.3 eV, the lowest energy that is looked at, so no onset is given. A clear window, in which it stays under 1 just above the plasmon, is looked for only where the plasmon lies under 5 eV.", "At 633 nm, by axis, ε is 0.78 + 32i along a, 5.0 + 27i along b and −2.3 + 33i along c. Depending on the polarisation, it reflects 61% along a, 56% along b and 62% along c, a contrast of 7 points by the unrounded values.", "The absorption of a small sphere of it in water has no strong, clear peak between 0.5 and 5 eV, but rises to 63 μm² per μm³ by 5 eV. The sphere's plasmon needs ε₁ near −3.5 and a small ε₂.", "From 1.80 eV to 2.31 eV, ε₁ is negative for one polarisation and positive for another, and that is the widest of several such stretches. But to count as hyperbolic it has to be larger in size than ε₂ in both, and no such range is 0.05 eV wide. Within that stretch it comes nearest at 2.08 eV, where ε is −2.0 + 32i along a, 4.0 + 27i along b and −4.5 + 31i along c.", "The remaining notes are on the crystal's structure and ground state.", "Another structure of this formula, one built by analogy with a form of PrNiAl₄, in space group Cmcm, lies 46 meV per atom below the crystal."]}, "run_times": {"this_property": ["r²SCAN single point with independent-particle optics (12 atoms, 270 k-points, 135-point k-mesh for the optics, 143 bands, k·p interpolation between the k-points): 2.1 min on 4 vCPUs (Intel Xeon)."]}}